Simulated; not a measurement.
{"formula": "KTbS2", "space_group": "R-3m", "property": "point defect", "of": {"defect": "interstitial Tb"}, "method": {"name": "HSE06 supercell at one k-point, with the atoms held where r²SCAN+rVV10 left them after a search in PBEsol, and corrected for its size, with the 4f electrons of Tb held in the core, as many as Tb³⁺ has", "program": "VASP 6.6.1, with our DFT code for the band gap and the permittivities, and pydefect 0.10.1 for the correction", "known_error": "This sort of defect wasn't checked systematically, but donors' levels deeper than 0.1 eV were 0.3 eV from measured ones on average, and anion vacancies' 0.5 eV; any level at which the 4f shell of Tb gains or loses an electron is missing, and so is any charge that needs one."}, "notes": ["Charges from +3 to −3 were calculated, in a supercell of 48 atoms whose images lie 11.1 Å apart. There, at one mean-value k-point, away from Γ, VASP relaxed 20 defect structures with PBEsol, and then, with r²SCAN+rVV10, the best at each charge that the defect held. A relaxation stops, often at its first step in the second functional, once it is predicted to gain under 4 meV more in the first or 8 meV in the second, and that gain is counted. One that runs out of steps may have up to 50 meV left. The size correction (after Kumagai and Oba) uses a static permittivity of 7.0 to 13.4 by axis.", "Each charge's spin was chosen at a k-point that splits degenerate levels, and in PBEsol unless another came close there, so a higher one may be the true one. Only its likeliest places were calculated, so a lower one may have been missed. Only the nearest neighbours are listed, so longer bonds may be left out.", "The remaining notes are on the crystal's structure and ground state.", "Tb is calculated as trivalent, with its 4f electrons held in the core, so their moment and levels are left out. Its PAW file is pslibrary's, regenerated with an added f projector that was set by agreement with VASP.", "The gap in r²SCAN+rVV10 is usually too narrow, but the 4f levels that are left out, above all Pr's and Tb's, can really lie inside a wide gap, and make the real one narrower still."], "caution": "Some of these results are doubtful; see the notes after them.", "values": {"host_band_gap_eV": 3.2, "stable_charges": [3, 2, 1, 0], "transition_levels": [{"charges": "+3/+2", "above_valence_band_eV": 2.19, "below_conduction_band_eV": 1.01}, {"charges": "+2/+1", "above_valence_band_eV": 2.62, "below_conduction_band_eV": 0.57}, {"charges": "+1/0", "above_valence_band_eV": 3.0, "below_conduction_band_eV": 0.2}]}, "structure": {"cell": {"a": 4.037, "c": 21.801}, "sites": [["K", "3a", 0, 0, 0], ["Tb", "3b", 0, 0, 0.5], ["S", "6c", 0, 0, 0.2351]], "relaxed_in": "r²SCAN+rVV10", "starting_structure": "a measured one from the Crystallography Open Database"}, "ground_state": {"method": "r²SCAN+rVV10", "program": "our DFT code", "energy_above_hull_meV_per_atom": 0, "magnetic_order_without_4f_moments": "none"}, "notes_on_the_results": {"notes": ["VASP then ran HSE06 on five of the defect's structures and on the perfect cell, with the atoms held. Those are the states that were stable in r²SCAN or might become so, and the hybrid hasn't tested any other charge. The valence-band top is the perfect cell's highest level, moved by r²SCAN's step from its k-point to the true top, and the gap of 3.2 eV is HSE06's by our DFT code. The 4f electrons of Tb are held in the core, so any band edge, level or trapping that they would bring is left out.", "As the Fermi level rises through the gap, the defect's charge goes from +3 to +2, then +1, then 0. (+3/+2) lies 2.19 eV above the valence-band top and 1.01 eV below the conduction-band bottom. (+2/+1) lies 2.62 eV above the valence-band top and 0.57 eV below the conduction-band bottom. (+1/0) lies 3.00 eV above the valence-band top and 0.20 eV below the conduction-band bottom. No negative state was found to be stable in the gap (though the crossing (0/−1) lies only 0.08 eV inside the conduction band).", "Counting from the valence-band top, the study from r²SCAN+rVV10's energies, in the same gap, has (+3/+2) at 2.12 eV; (+2/+1) at 2.51 eV; (+1/0) at 2.87 eV.", "At a charge of +3, it has 4 S at 2.58 to 2.64 Å and 3 K at 3.09 Å. At a charge of +2, with one unpaired electron and 64% of the atoms' spin on two Tb, it has 4 S at 2.58 to 2.68 Å and 3 K at 3.08 Å. At a charge of +1, with two unpaired electrons and 54% of the atoms' spin on two Tb, it has 4 S at 2.61 to 2.71 Å, 3 K at 3.06 Å and 1 Tb at 3.14 Å. At a charge of 0, with three unpaired electrons and 47% of the atoms' spin on two Tb, it has 4 S at 2.62 to 2.74 Å, 3 K at 3.01 to 3.04 Å and 1 Tb at 3.11 Å.", "In r²SCAN another spin lay about as low at a charge of +1. The hybrid wasn't run with that spin, so such a charge may be more stable than it seems here.", "HSE06 often makes so wide a gap too narrow, by a few tenths of an eV or, in the widest, by over 2 eV, so levels may lie further from one edge or both than is given, and one just inside the true gap may be missed."]}, "run_times": {"this_property": ["Our DFT code, r²SCAN single point, 2 runs (4 atoms): 6 s (108 k-points) and 8 s (400 k-points) on 4 vCPUs (AMD EPYC).", "Our DFT code, r²SCAN single point with band energies, 3 runs (4 atoms): from 5 s (108 k-points, bands at 8 k-points) to 7 s (196 k-points, bands at 4 k-points) on 4 vCPUs (AMD EPYC), summing to 19 s.", "Our DFT code, HSE06 single point (4 atoms, 108 k-points): 12 s on 16 vCPUs (AMD EPYC).", "Our DFT code, r²SCAN DFPT Γ-point phonons, permittivity and Born charges with their ground state (4 atoms, 108 k-points, 256-point k-mesh for the field's response in a reduced basis, 400-point k-mesh for the sum of the electric susceptibility): 2.7 min on 4 vCPUs (AMD EPYC).", "pydefect, finite-size charge corrections, 32 runs: 2 to 3 s each on 4 vCPUs, summing to 73 s.", "Its runs, timed or not, include those on the perfect crystal, and the semilocal search for the defect's structures."]}}